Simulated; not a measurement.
{"formula": "Y5AgTe4", "space_group": "I4/m", "property": "surface energy and work function", "of": {"face": "(1 1 0)", "termination": "Te, with Y at 0.11 Å beneath it as cut"}, "method": {"name": "r²SCAN+rVV10 on a slab", "program": "dft", "known_error": "In our r²SCAN tests, work functions were 0.2 eV too low on average and up to 0.7 (37 faces of 16 crystals), and five elements' mean surface energies within 21% of measurement; compounds' are untested."}, "notes": ["The surface stress is rough: in our test on one face of a metal, it went from 0.8 to 1.9 N/m with the mesh and the thickness.", "The cut breaks 14.3 Y–Te (3.07 to 3.12 Å) bonds per nm², for the two new faces together.", "The slab is bare and stoichiometric. A learned potential (PET-OMat) chose its cut and starting positions, from which r²SCAN+rVV10 relaxed it. A reconstruction may have been missed, and no other thickness was tried.", "The values leave out spin–orbit coupling."], "structure": {"cell": {"a": 9.637, "c": 6.136}, "sites": [["Ag", "2a", 0, 0, 0], ["Y", "2b", 0, 0, 0.5], ["Y", "8h", 0.0985, 0.2833, 0], ["Te", "8h", 0.1945, 0.5923, 0]], "relaxed_in": "r²SCAN+rVV10", "starting_structure": "a calculated one from the Alexandria database", "slab": {"atoms": 20, "thickness_A": 13.6, "surface_cell": {"a": 6.14, "b": 7.47, "gamma": 65.8}}}, "values": {"surface_energy_J_per_m2": 0.78, "work_function_eV": 3.28, "tensile_surface_stress_averaged_over_directions_N_per_m": 0.8, "outer_atoms_move_out_from_slab_middle_A": {"Te": 0.19}}, "ground_state": {"method": "r²SCAN+rVV10", "program": "dft", "energy_above_hull_meV_per_atom": 21, "magnetic_order": "none"}, "run_times": {"this_property": ["The learned potential PET-OMat, first guess at the structure, which DFT may not use (10 atoms): 11 s on 4 vCPUs (Intel Xeon).", "The learned potential PET-OMat, screening and relaxations of candidate slabs, 3 runs (at most 112 atoms): from 38 s (1 face) to 3.3 min (14 faces) on 16 vCPUs, summing to 4.7 min.", "r²SCAN+rVV10 relaxation in a fixed cell, 5 runs (cell with vacuum): from 41 s (20 atoms, 36 k-points, 4 steps) to 5.3 min (60 atoms, 15 k-points, 6 steps) on 16 vCPUs (Intel Xeon), summing to 13 min.", "r²SCAN+rVV10 single point, 9 runs: from 44 s (20 atoms, 81 k-points, cell with vacuum) to 6.0 min (60 atoms, 32 k-points, cell with vacuum) on 16 vCPUs, summing to 21 min.", "Together these used 10 vCPU-hours.", "These runs were for 5 cuts of its faces together."]}}